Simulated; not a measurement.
{"formula": "ScPtZn2", "space_group": "Fm-3m", "property": "orbital make-up of the electronic states", "method": {"name": "r²SCAN, with Löwdin's projections of the states", "program": "our DFT code", "known_error": "In our tests on 61 crystals, our DFT code and VASP agreed within 0.05 eV on a centre and 1 point on a share nine times in ten, but another choice of orbitals often changes a share by 10 to 60% of itself, and typically moves a centre by 0.1 eV, or by 0.3 for an early metal's d and 0.7 for a metal's p."}, "notes": ["Our DFT code projects the states on free atoms' orbitals, made orthogonal by Löwdin's method, and our own script averages over energy, so counts and shares are approximate.", "A shell's centre is the mean energy of the middle 80% of its filled states, over all its element's atoms, and its marks are the means around their 10% and 90% points. Its count includes its share of the bonds, so a formally empty shell has one too.", "In our tests against measurement (in arXiv:1505.05245 and arXiv:2007.11150), r²SCAN put the d states of Zn and Cd 1.6 to 3.2 eV too high.", "Energies are from the Fermi level, and states are counted down to −12 eV, or −17 for Sc 3d and Zn 3d. A shell may have gaps between its marks, so its centre is a mean and needn't be a level. Weight in a distant band can pull a mark far out, and the centre too.", "Densities of states are of both spins, and are converged to about 5%, except beside narrow peaks and in dips. Those at the Fermi level are averaged over about 0.1 eV, so beside a steep edge they take in its tail.", "The rest of the states lies in shells that aren't named, such as most elements' outer s, or in no orbital, as between the atoms. Most metals' empty p shells aren't projected on, so their neighbours' counts and shares take in part of that weight.", "The d shell of Sc is wide enough to take in part of the neighbours' states, so its weight in the filled states and at the Fermi level can be too high.", "These states are calculated without spin–orbit coupling, which would split Pt 5d."], "structure": {"cell": {"a": 6.248}, "sites": [["Sc", "4a", 0, 0, 0], ["Pt", "4b", 0.5, 0.5, 0.5], ["Zn", "8c", 0.25, 0.25, 0.25]], "relaxed_in": "r²SCAN", "starting_structure": "a calculated one from the Open Quantum Materials Database"}, "values": {"filled_shells": {"Sc 3d": {"electrons_per_atom": 2.3, "centre_eV": -2.14, "lower_mark_eV": -6.2, "upper_mark_eV": -0.3}, "Pt 5d": {"electrons_per_atom": 9.2, "centre_eV": -3.43, "lower_mark_eV": -5.4, "upper_mark_eV": -2.1}, "Zn 3d": {"electrons_per_atom": 9.9, "centre_eV": -7.41, "lower_mark_eV": -7.7, "upper_mark_eV": -6.9}}, "states_at_the_fermi_level_per_eV_per_atom": 0.32, "mean_states_per_eV_per_atom_in_ranges_from_the_fermi_level": {"−1.5 to 0 eV": 0.51, "−0.3 to 0 eV": 0.39, "0 to 0.3 eV": 0.28, "0 to 1.5 eV": 0.3}, "shares_at_the_fermi_level_percent": {"Sc 3d": 56, "Pt 5d": 14, "Zn 3d": 1, "the rest": 29}, "states_at_the_fermi_level_per_eV_per_atom_of_its_element": {"Sc 3d": 0.72, "Pt 5d": 0.18, "Zn 3d": 0.008}}, "ground_state": {"method": "r²SCAN", "program": "our DFT code", "energy_above_hull_meV_per_atom": 53, "magnetic_order": "none"}, "notes_on_the_results": {"notes": ["Within 1.5 eV of the Fermi level the density of states, per eV and atom and averaged over about 0.1 eV, is highest (0.74) at −0.50 eV. It stays above half of that from −1.28 to −0.12 eV. Within 1.5 eV of the Fermi level it is lowest (0.17) at +0.65 eV.", "The remaining notes are on the crystal's structure and ground state.", "Another structure of this formula, one from OQMD in space group Pmmn, lies 29 meV per atom below the crystal."]}, "run_times": {"this_property": ["Our DFT code, r²SCAN single point with density of states (4 atoms, 10×10×10 k-mesh, 18×18×18 k-mesh for the density of states): 11 s on 4 vCPUs (AMD EPYC)."]}}